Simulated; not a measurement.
{"formula": "Ni6PdPt12", "space_group": "R-3", "property": "band gap", "method": {"name": "HSE06, without phonons or spin–orbit coupling", "program": "dft", "known_error": "In our tests HSE06 closed several narrow gaps, of up to 0.3 eV, and an optical one of 0.75 eV. A zero can also be false where the real crystal has a lower symmetry."}, "notes": ["The remaining notes are on the crystal's structure and ground state.", "r²SCAN can give a metal moments that are too large, or that the real one lacks, and can choose the wrong order."], "structure": {"cell": {"a": 11.784, "c": 6.657}, "sites": [["Ni", "18f", 0.0343, 0.281, 0.3331], ["Pd", "3a", 0, 0, 0], ["Pt", "18f", 0.0119, 0.1423, 0.6628], ["Pt", "18f", 0.0654, 0.5618, 0.6692]], "relaxed_in": "r²SCAN", "starting_structure": "a calculated one from the Alexandria database"}, "values": {"band_gap_eV": 0.0}, "ground_state": {"method": "r²SCAN", "program": "dft", "energy_above_hull_meV_per_atom": 44, "band_gap_eV": 0.0, "band_gap_with_spin_orbit_eV": 0.0, "magnetic_order": "ferromagnetic"}, "notes_on_the_results": {"notes": ["Neither spin has a gap at the Fermi level in HSE06."]}, "run_times": {"this_property": ["HSE06 single point with band energies (19 atoms, 4×4×4 k-mesh, bands at 10 k-points, spin-polarised): 4.4 min on 32 vCPUs (Intel Xeon).", "HSE06 single point (19 atoms, 4×4×4 k-mesh, spin-polarised): 4.7 min on 16 vCPUs (Intel Xeon).", "Together these used 3.6 vCPU-hours."]}}